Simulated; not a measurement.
{"formula": "Bi2Ge3Te6", "space_group": "R3m", "property": "a calculation that gave no result", "of": {"calculation": "the study of a defect", "settings": {"put": "vacancy", "on": "Bi", "light": true}}, "method": {"name": "the study of a defect, for the crystal as relaxed in r²SCAN+rVV10", "program": "dft"}, "notes": ["The remaining notes are on the crystal's structure and ground state.", "A real form can lie above another if it is made at high pressure or temperature. DFT can also misrank two forms, as r²SCAN puts rutile above anatase, and hcp Co above bcc."], "caution": "The crystal's structure or ground state is in some doubt; see the notes after the results.", "structure": {"cell": {"a": 4.242, "c": 64.66}, "sites": [["Bi", "3a", 0, 0, 0], ["Bi", "3a", 0, 0, 0.2679], ["Ge", "3a", 0, 0, 0.4504], ["Ge", "3a", 0, 0, 0.5398], ["Ge", "3a", 0, 0, 0.7281], ["Te", "3a", 0, 0, 0.0831], ["Te", "3a", 0, 0, 0.185], ["Te", "3a", 0, 0, 0.3615], ["Te", "3a", 0, 0, 0.6343], ["Te", "3a", 0, 0, 0.8051], ["Te", "3a", 0, 0, 0.9067]], "relaxed_in": "r²SCAN+rVV10", "starting_structure": "a calculated one from the Materials Project"}, "ground_state": {"method": "r²SCAN+rVV10", "program": "dft", "energy_above_hull_meV_per_atom": 58, "magnetic_order": "none"}, "notes_on_the_results": {"notes": ["The crystal has no gap in HSE06, so its defects have no levels.", "The remaining notes are on the crystal's structure and ground state.", "Another structure of this formula, one built by analogy with a form of Ge₃As₂Te₆, in space group R-3m, lies 15 meV per atom below the crystal.", "The ground state's bands, in r²SCAN+rVV10, touch or overlap only slightly, and that functional can close a real gap."]}, "run_times": {"this_calculation": ["r²SCAN single point, 2 runs (11 atoms): 6 s (49 k-points) and 34 s (361 k-points) on 4 vCPUs (AMD EPYC).", "r²SCAN single point with band energies, 2 runs (11 atoms, 169 k-points): 16 s (bands at 83 k-points) and 46 s (bands at 267 k-points) on 16 vCPUs (AMD EPYC).", "r²SCAN single point with band energies, 2 runs (11 atoms, 169 k-points): 23 s (bands at 17 k-points) and 23 s (bands at 15 k-points) on 4 vCPUs (AMD EPYC).", "HSE06 single point with band energies (11 atoms, 49 k-points, bands at 6 k-points): 2.8 min on 16 vCPUs (AMD EPYC).", "Together these used 66 vCPU-minutes."]}}